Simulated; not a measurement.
{"formula": "Sr4CmTi5O15", "space_group": "C2/m", "property": "magnetic ground state among collinear orders", "method": {"name": "r²SCAN+U (U = 1.4 eV on Ti)", "program": "dft", "known_error": "On oxides and halides with a U in our tests, it told rightly whether a magnet has a net moment or is an antiferromagnet in 158 of 184, missed measured ordered moments by 0.3 μB on average, and gave an order to 10 of 11 that really have none."}, "notes": ["The moments are spins alone, and a site's is that within a sphere whose radius is about 0.4 of its atom's shortest bond.", "A label such as Ti1 counts that element's sites, in the structure's order.", "The values with spin–orbit coupling rest on a further run, with no atom moved and the spins started along c. All the others leave it out.", "Nearly all the compounds of Cm from which the hull is built are copies of like elements' compounds, so a missing competing phase is likelier than usual."], "caution": "Some of these results are doubtful; see the notes after them.", "values": {"magnetic_order": "ferromagnetic", "kind_of_order_is_decided_in_this_method": true, "net_moment_μB_per_formula_unit": 6.07, "magnetisation_T": 0.24, "site_moments_μB": {"Cm": 6.66, "Ti1": -0.14, "Ti2": -0.14, "Ti3": -0.14}, "spin_polarisation_at_fermi_level_percent": -62, "with_spin_orbit": {"sizes_of_spin_moments_μB": {"Cm": 6.49}, "net_spin_moment_μB_per_formula_unit": 5.87}, "without_it_on_the_same_k_points": {"sizes_of_spin_moments_μB": {"Cm": 6.66}, "net_spin_moment_μB_per_formula_unit": 6.03}, "list_of_orders": [{"order": "parallel spins", "energy_meV_per_magnetic_atom": 0}, {"order": "spins opposed in all of the Cm–Cm pairs at 5.53 Å, none at 6.77 Å and half at 8.74 Å", "energy_meV_per_magnetic_atom": 17.5}, {"order": "spins opposed in none of the Cm–Cm pairs at 5.53 Å, all at 6.77 Å and none at 8.74 Å", "energy_meV_per_magnetic_atom": 20}, {"order": "spins opposed in none of the Cm–Cm pairs at 5.53 Å, all at 6.77 Å and all at 8.74 Å", "energy_meV_per_magnetic_atom": 21}]}, "structure": {"cell": {"a": 16.578, "b": 5.532, "c": 6.77, "beta": 105.74}, "sites": [["Sr", "4i", 0.1997, 0, 0.8002], ["Sr", "4i", 0.3995, 0, 0.6002], ["Cm", "2a", 0, 0, 0], ["Ti", "2c", 0, 0, 0.5], ["Ti", "4i", 0.2001, 0, 0.3017], ["Ti", "4i", 0.3999, 0, 0.0991], ["O", "2b", 0, 0.5, 0], ["O", "4f", 0.25, 0.25, 0.5], ["O", "4i", 0.0991, 0, 0.3988], ["O", "4i", 0.2988, 0, 0.1939], ["O", "8j", 0.0483, 0.2463, 0.706], ["O", "8j", 0.1451, 0.2453, 0.1]], "relaxed_in": "r²SCAN+U (U = 1.4 eV on Ti)", "starting_structure": "a guess, made by putting other elements into another crystal's structure, with its cell estimated from like compounds, by learned potentials and a fit to DFT's volumes"}, "ground_state": {"method": "r²SCAN+U", "program": "dft", "energy_above_hull_meV_per_atom": 14}, "notes_on_the_results": {"notes": ["By their coarse meshes of k-points, the list's energies can be several meV off.", "The polarisation is averaged over about 0.1 eV, and is negative since it favours the minority spin.", "The pairs that O bridges at over 140° are Cm–O–Cm at 5.53 Å (180°).", "This is the lowest state found from 15 collinear starts. The list's distances and energies, per Cm, are from rougher runs with fewer k-points, on the structure relaxed from parallel spins. With the full k-points, and relaxed only where that promised a gain, the best other state lies 19.1 meV per Cm higher. The list leaves out further states, from +22 up.", "The electrons with a U may settle in several states, and this is the lowest that a search found in this cell.", "The ground state's Fermi level lies about 0.4 eV above a gap of about 2.4 eV, with 1 electron between them for every 25 atoms. A functional without exact exchange, or a high symmetry, can spread out a carrier that the real crystal traps. The majority spin has a gap of 2.76 eV, with the Fermi level within 0.05 eV of its upper edge.", "The crystal comes out as a metal with its U, which suits insulators: a U favours moments, and an order of charges or orbitals that would open a gap can be missed."]}}